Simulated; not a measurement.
{"formula": "Mg2ScSbO6", "space_group": "R3", "property": "Seebeck coefficient against doping and temperature", "of": {"carriers": "electrons"}, "method": {"name": "Boltzmann equation at a constant relaxation time, on r²SCAN's bands with spin–orbit coupling", "program": "The DFT code and BoltzTraP2 26.3.1", "known_error": "In our only tests with gaps over 1 eV in r²SCAN, on three oxides and TiCoSb, whose gaps reach 2.2 eV, it fell short of all 14 measured coefficients, typically by a third."}, "notes": ["BoltzTraP2 interpolated the bands from 108 k-points that symmetry leaves distinct, and misses further points near the edges by about 3 meV.", "Each mass is that of one parabolic band with as many electrons and the same conductivity or Seebeck coefficient.", "The values without an axis are for grains of all orientations side by side.", "While one sign of carrier conducts, the coefficient depends on how the relaxation time changes with energy, and not on its length. The second set of values has scattering in proportion to the density of states, which in doped crystals missed measurements by more, nearly always falling short, and sometimes had the wrong sign.", "Doping only moves the Fermi level in the static crystal's bands, which is crude at 10²¹ per cm³. Phonon drag and polarons are left out, and whether the crystal can be so doped or so heated isn't calculated.", "The remaining notes are on the crystal's structure and ground state.", "The gap in r²SCAN is typically 20 to 30% too narrow, by our tests."], "structure": {"cell": {"a": 5.205, "c": 14.033}, "sites": [["Mg", "3a", 0, 0, 0], ["Mg", "3a", 0, 0, 0.4952], ["Sc", "3a", 0, 0, 0.2098], ["Sb", "3a", 0, 0, 0.7025], ["O", "9b", 0.0339, 0.3464, 0.7706], ["O", "9b", 0.041, 0.6709, 0.275]], "relaxed_in": "r²SCAN", "starting_structure": "a calculated one from the Alexandria database"}, "values": {"net_doping_per_cm3": [1e+18, 1e+19, 1e+20, 1e+21], "seebeck_coefficient_microvolt_per_K": {"300 K": [-410, -219, -78, -67], "600 K": [-532, -339, -181, -113], "900 K": [-645, -449, -270, -146]}, "seebeck_coefficient_with_scattering_by_density_of_states_microvolt_per_K": {"300 K": [-356, -170, -33, 31], "600 K": [-449, -254, -78, 45], "900 K": [-524, -327, -140, 11]}, "seebeck_coefficient_by_axis_microvolt_per_K": {"a": {"300 K": [-410, -220, -78, -64], "600 K": [-531, -337, -178, -110], "900 K": [-642, -445, -266, -142]}, "c": {"300 K": [-409, -218, -78, -73], "600 K": [-536, -342, -187, -120], "900 K": [-653, -457, -279, -152]}}, "conductivity_over_relaxation_time_1e18_per_ohm_m_s": {"300 K": [0.052, 0.51, 4.5, 24], "600 K": [0.043, 0.42, 3.6, 21], "900 K": [0.029, 0.29, 2.6, 18]}, "conductivity_over_relaxation_time_by_axis_1e18_per_ohm_m_s": {"a": {"300 K": [0.055, 0.54, 4.8, 24], "600 K": [0.045, 0.45, 3.9, 21], "900 K": [0.031, 0.3, 2.8, 18]}, "c": {"300 K": [0.045, 0.45, 3.9, 23], "600 K": [0.038, 0.37, 3.2, 20], "900 K": [0.026, 0.26, 2.4, 17]}}, "fermi_level_above_the_conduction_band_bottom_eV": {"300 K": [-0.06, 0.01, 0.13, 0.31], "600 K": [-0.18, -0.06, 0.09, 0.28], "900 K": [-0.36, -0.18, 0.01, 0.23]}, "conductivity_mass_in_electron_masses": {"300 K": [0.55, 0.55, 0.62, 1.2], "600 K": [0.66, 0.67, 0.77, 1.3], "900 K": [0.96, 0.97, 1.1, 1.6]}, "seebeck_mass_in_electron_masses": {"300 K": [0.52, 0.53, 0.59, 2.3], "600 K": [0.68, 0.69, 0.87, 2.1], "900 K": [1.1, 1.1, 1.2, 1.9]}, "highest_power_factor_over_relaxation_time_1e10_W_per_m_K2_s": {"300 K": 11, "600 K": 27, "900 K": 37}, "doping_at_that_power_factor_per_cm3": {"300 K": 1e+21, "600 K": 1e+21, "900 K": 1e+21}, "seebeck_coefficient_at_that_power_factor_microvolt_per_K": {"300 K": -67, "600 K": -113, "900 K": -146}, "with_a_coefficient_of_at_least_100_microvolt_per_K": {"highest_power_factor_over_relaxation_time_1e10_W_per_m_K2_s": {"300 K": 2.9}, "doping_at_that_power_factor_per_cm3": {"300 K": 4e+19}, "seebeck_coefficient_at_that_power_factor_microvolt_per_K": {"300 K": -129}}, "gap_of_these_bands_eV": 4.63}, "ground_state": {"method": "r²SCAN", "program": "dft", "energy_above_hull_meV_per_atom": 0, "magnetic_order": "none"}, "notes_on_the_results": {"notes": ["The bands have a gap of 4.63 eV, against a gap of 4.64 eV without spin–orbit coupling.", "Within 0.3 eV of their bottom, the conduction bands have minima at Γ (one valley) and at the zone-boundary point k = (0, 0.5, 1) (3 valleys, 0.24 eV higher). Here k is in the reciprocal axes of the conventional cell. Valleys with a barrier of under 15 meV between them count as one.", "The highest power factor is sought among the dopings of 10¹⁷ to 10²¹ per cm³ that give the coefficient the carriers' own sign, and leave the Fermi level within 0.5 eV of the gap. At 300, 600 and 900 K it is still rising at one of those limits. At 300 K its coefficient is under 100 μV/K in size, so the carriers' own conduction of heat would leave a poor thermoelectric."]}, "run_times": {"this_property": ["r²SCAN+SOC single point with band energies, 3 runs (10 atoms, 98 k-points): from 7 s (bands at 8 k-points) to 23 s (bands at 80 k-points) on 16 vCPUs, summing to 41 s.", "BoltzTraP2, band interpolation and Boltzmann transport (10 atoms, 18 bands, 108 irreducible k-points): 14 s on 4 vCPUs (AMD EPYC).", "BoltzTraP2, band interpolation and search for valleys (10 atoms, 18 bands, 108 irreducible k-points): 5 s on 4 vCPUs (AMD EPYC).", "Together these used 12 vCPU-minutes."]}}